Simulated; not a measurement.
{"formula": "Ca3Au8Ge3", "space_group": "C2/m", "property": "Bader charges", "method": {"name": "r²SCAN, with Bader's analysis of the density", "program": "our DFT code", "known_error": "In our tests on over 100 crystals, our DFT code's and VASP's mean charges of an element differed by 0.01 e in the median, and by about 0.3 e at most, in perchlorates, where our DFT code's match a calculation with all the electrons."}, "notes": ["Sites are numbered by element in the order of the structure's list, and are given only where an element's atoms differ by 0.05 e or more.", "A Bader charge is not an oxidation state: in a salt it's usually smaller, and in an alloy it also counts how the atoms share the space.", "Our own script averages the atoms' charges, and gives any maximum of the density on a bond between two like atoms of a non-metal or metalloid to those atoms.", "Electrons between the atoms, as in an electride, count as an atom's unless the density has a maximum there.", "The values leave out spin–orbit coupling."], "caution": "The crystal's structure or ground state is in some doubt; see the notes after the results.", "structure": {"cell": {"a": 16.099, "b": 4.58, "c": 9.105, "beta": 122.29}, "sites": [["Ca", "2a", 0, 0, 0], ["Ca", "4i", 0.2942, 0, 0.28], ["Au", "4i", 0.1285, 0, 0.8402], ["Au", "4i", 0.1412, 0, 0.4208], ["Au", "4i", 0.3451, 0, 0.9683], ["Au", "4i", 0.494, 0, 0.6732], ["Ge", "2c", 0, 0, 0.5], ["Ge", "4i", 0.3321, 0, 0.6834]], "relaxed_in": "r²SCAN", "starting_structure": "a calculated one from the Alexandria database"}, "values": {"mean_charges_e": {"Ca": 1.47, "Au": -0.64, "Ge": 0.24}, "charges_of_unlike_sites_e": {"Au1": -0.6, "Au2": -0.77, "Au3": -0.73, "Au4": -0.46, "Ge1": 0.36, "Ge2": 0.18}, "mean_basin_volumes_Å3": {"Ca": 13.6, "Au": 23.9, "Ge": 17.3}}, "ground_state": {"method": "r²SCAN", "program": "our DFT code", "energy_above_hull_meV_per_atom": 36, "magnetic_order": "none"}, "notes_on_the_results": {"notes": ["The remaining notes are on the crystal's structure and ground state.", "Another structure of this formula, one from the Materials Project in space group P2/m, lies 27 meV per atom below the crystal."]}, "run_times": {"this_property": ["Our DFT code, r²SCAN single point with Bader charges (14 atoms, 324 k-points): 37 s on 16 vCPUs (Intel Xeon)."]}}